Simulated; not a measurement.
{"formula": "Mg3In3Ga2", "space_group": "C2/m", "property": "relaxed structure and formation energy", "method": {"name": "r²SCAN", "program": "dft", "known_error": "On alloys and other crystals with few anions or none in our tests, it missed measured formation enthalpies by 0.05 eV per atom and volumes by 1.5% on average. Its competing phases and elements may have used any of our builds. Put on one zero, their energies agreed within 0.13 meV per atom in nine of ten, but about one magnetic run in fifty ended in another state."}, "notes": ["The hull is built from a list of measured and predicted phases of these elements, in the same method. Most of those were relaxed by a learned potential and then loosely by DFT, which in a few left the potential's cell as it was.", "The states at the Fermi level are averaged over about 0.1 eV.", "A label such as Mg1 counts that element's sites, in the structure's order.", "The crystal's structure is within 0.1 Å of space group Immm.", "The formation energy is relative to hcp Mg, tetragonal In and α-Ga.", "Our list of phases has no other structure of this formula, so none was compared."], "values": {"formation_energy_eV_per_atom": -0.061, "energy_above_hull_meV_per_atom": 81, "cohesive_energy_eV_per_atom": 2.31, "band_gap_eV": 0.0, "states_at_fermi_level_per_eV_per_atom": 0.38, "unenhanced_sommerfeld_coefficient_mJ_per_K2_per_mol_of_atoms": 0.89, "density_g_per_cm3": 5.35, "volume_Å3_per_atom": 21.58, "magnetic_order": "none", "dimensions_of_bonding": 3, "is_polar": false, "nearest_neighbours_Å": {"Mg–Ga": 2.99, "In–Ga": 3.0, "Mg–In": 3.16}, "neighbours": {"Mg1": "8 In at 3.16 Å and 4 Mg (2 at 3.24 and 2 at 3.25 Å) [cuboctahedron]", "Mg2": "4 Ga (3 at 2.99 and 1 at 3.02 Å), 6 In (4 at 3.16 and 2 at 3.20 Å) and 2 Mg at 3.24 and 3.25 Å [cuboctahedron]", "In1": "8 Mg (4 at 3.16 and 4 at 3.20 Å) and 4 In (2 at 3.19 and 2 at 3.21 Å) [cuboctahedron]", "In2": "4 Ga (2 at 3.00, 1 at 3.07 and 1 at 3.09 Å), 6 Mg at 3.16 Å and 2 In at 3.19 and 3.21 Å [cuboctahedron]", "Ga": "4 Mg (3 at 2.99 and 1 at 3.02 Å), 4 In (2 at 3.00, 1 at 3.07 and 1 at 3.09 Å) and 4 Ga (2 at 3.15 and 2 at 3.17 Å) [cuboctahedron]"}, "lowest_mixture_of_other_formulas": [{"formula": "MgInGa", "space_group": "F-43m", "share_of_atoms": 0.75, "formation_energy_eV_per_atom": -0.144, "structure_is_from": "Alexandria"}, {"formula": "MgIn", "space_group": "P4/mmm", "share_of_atoms": 0.25, "formation_energy_eV_per_atom": -0.136, "structure_is_from": "the Materials Project"}], "energy_above_that_mixture_meV_per_atom": 81}, "structure": {"cell": {"a": 17.858, "b": 4.41, "c": 4.526, "beta": 104.32}, "sites": [["Mg", "2a", 0, 0, 0], ["Mg", "4i", 0.1344, 0, 0.634], ["In", "2d", 0, 0.5, 0.5], ["In", "4i", 0.3692, 0, 0.8705], ["Ga", "4i", 0.2487, 0, 0.2497]], "relaxed_in": "r²SCAN", "before_relaxation": {"source": "a calculated one from the Alexandria database", "space_group": "C2/m", "cell": {"a": 18.265, "b": 4.358, "c": 4.634, "beta": 104.13}, "sites": [["Mg", "2a", 0, 0, 0], ["Mg", "4i", 0.1335, 0, 0.6326], ["In", "2d", 0, 0.5, 0.5], ["In", "4i", 0.3698, 0, 0.8735], ["Ga", "4i", 0.2485, 0, 0.2514]]}}, "notes_on_the_results": {"notes": ["DFT reaches this structure both by itself and after a learned potential has taken the relaxation's first steps. No distortion of lower symmetry was looked for, except any that an order of spins or orbitals brings, so the crystal may be unstable against one.", "No lower state came from starting with parallel or opposed spins."]}, "run_times": {"relaxation_and_ground_state": ["The learned potential PET-MAD, first guess at the structure, which DFT may not use (8 atoms): 9 s on 4 vCPUs (AMD EPYC).", "r²SCAN single point, 7 runs (8 atoms): from 10 s (192 k-points, light settings) to 18 s (192 k-points, spin-polarised, light settings) on 4 vCPUs (AMD EPYC), summing to 94 s.", "r²SCAN single point, 5 runs: from 10 s (8 atoms, 512 k-points) to 13 s (16 atoms, 100 k-points, spin-polarised, light settings) on 16 vCPUs (AMD EPYC), summing to 54 s.", "r²SCAN relaxation, 2 runs (8 atoms): 17 s (243 k-points, 9 steps) and 29 s (512 k-points, 10 steps) on 16 vCPUs (AMD EPYC).", "r²SCAN relaxation (8 atoms, 96 k-points, 5 steps): 16 s on 4 vCPUs (AMD EPYC).", "r²SCAN single point with band energies (8 atoms, 243 k-points, bands at 338 k-points): 13 s on 16 vCPUs (AMD EPYC).", "Together these used 38 vCPU-minutes."]}}